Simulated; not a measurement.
{"formula": "KZnAsTe3", "space_group": "P2_1/m", "property": "relaxed structure and formation energy", "method": {"name": "r²SCAN+rVV10", "program": "dft"}, "notes": ["A learned potential took the relaxation's first steps, and DFT finished it. No distortion of lower symmetry was looked for, except any that an order of spins or orbitals brings, so the crystal may be unstable against one.", "The values with spin–orbit coupling rest on a further run, with no atom moved. All the others leave it out.", "The hull is built from a list of measured and predicted phases of these elements, in the same method. Most of those were relaxed by a learned potential and then loosely by DFT, which in a few left the potential's cell as it was.", "A label such as Te1 counts that element's sites, in the structure's order.", "The formation energy is relative to bcc K, hcp Zn, grey As and trigonal Te.", "Our list of phases has no other structure of this formula, so none was compared.", "The gap in r²SCAN+rVV10 is typically 20 to 30% too narrow, by our tests."], "values": {"formation_energy_eV_per_atom": -0.507, "energy_above_hull_meV_per_atom": 30, "cohesive_energy_eV_per_atom": 2.7, "band_gap_eV": 1.2, "gap_is_direct": false, "least_direct_gap_eV": 1.36, "density_g_per_cm3": 4.91, "volume_Å3_per_atom": 31.69, "magnetic_order": "none", "formation_energy_with_spin_orbit_eV_per_atom": -0.501, "band_gap_with_spin_orbit_eV": 1.14, "least_direct_gap_with_spin_orbit_eV": 1.18, "dimensions_of_bonding": 3, "is_polar": false, "nearest_neighbours_Å": {"Zn–Te": 2.64, "As–Te": 2.65, "K–Te": 3.56}, "neighbours": {"K": "7 Te (4 at 3.56, 2 at 3.60 and 1 at 3.62 Å)", "Zn": "4 Te (1 at 2.64, 2 at 2.67 and 1 at 2.73 Å) and 2 Zn at 3.14 Å [ZnTe₄ tetrahedron, angles 105 to 112°]", "As": "5 Te (1 at 2.65, 2 at 2.89 and 2 at 2.95 Å)", "Te1": "1 Zn at 2.64 Å, 2 As at 2.89 Å and 3 K (2 at 3.60 and 1 at 3.62 Å)", "Te2": "3 As (1 at 2.65 and 2 at 2.95 Å) and 2 K at 3.56 Å", "Te3": "3 Zn (2 at 2.67 and 1 at 2.73 Å) and 2 K at 3.56 Å"}, "shortest_distances_of_other_pairs_Å": {"K–Zn": 3.95}, "lowest_mixture_of_other_formulas": [{"formula": "ZnTe", "space_group": "F-43m", "share_of_atoms": 0.333, "formation_energy_eV_per_atom": -0.534, "structure_is_from": "the Materials Project"}, {"formula": "K2Te5", "space_group": "C2/m", "share_of_atoms": 0.292, "formation_energy_eV_per_atom": -0.619, "structure_is_by_analogy": true}, {"formula": "K2Te3", "space_group": "Pnma", "share_of_atoms": 0.208, "formation_energy_eV_per_atom": -0.858, "structure_is_from": "the Materials Project"}, {"formula": "As", "share_of_atoms": 0.167}], "energy_above_that_mixture_meV_per_atom": 30}, "structure": {"cell": {"a": 9.282, "b": 4.247, "c": 10.118, "beta": 107.52}, "sites": [["K", "2e", 0.2039, 0.25, 0.2534], ["Zn", "2e", 0.0824, 0.25, 0.6112], ["As", "2e", 0.6672, 0.25, 0.1199], ["Te", "2e", 0.1213, 0.25, 0.8806], ["Te", "2e", 0.5399, 0.25, 0.8474], ["Te", "2e", 0.7833, 0.25, 0.461]], "relaxed_in": "r²SCAN+rVV10", "before_relaxation": {"source": "a calculated one from the Alexandria database", "space_group": "P2_1/m", "cell": {"a": 9.585, "b": 4.289, "c": 10.333, "beta": 108.27}, "sites": [["K", "2e", 0.2002, 0.25, 0.2473], ["Zn", "2e", 0.0818, 0.25, 0.6095], ["As", "2e", 0.6646, 0.25, 0.1227], ["Te", "2e", 0.1285, 0.25, 0.8778], ["Te", "2e", 0.539, 0.25, 0.851], ["Te", "2e", 0.7864, 0.25, 0.4623]]}}, "notes_on_the_results": {"notes": ["Through its 2 As, Te1 shares an edge with 1 Te, and corners with 6 Te (Te–As–Te 94 to 174°). Through its 3 As, Te2 shares edges with 3 Te, and corners with 6 Te (Te–As–Te 92 to 174°). That count leaves out K and Zn.", "No moments survive from a start with parallel spins.", "The band gap is indirect, from a point near k = (0, 0.18, 0.5) to the zone-boundary point k = (0.5, 0, 0). The least direct gap lies at the zone-boundary point k = (0.5, 0, 0). Here k is in the reciprocal axes of the conventional cell."], "on_the_method": {"known_error": "On compounds with a large volume per atom in our tests, it missed measured formation enthalpies by 0.06 eV per atom and volumes by 1.7% on average. Its competing phases and elements may have used any of our builds. Put on one zero, their energies agreed within 0.13 meV per atom in nine of ten, but about one magnetic run in fifty ended in another state."}}, "run_times": {"relaxation_and_ground_state": ["The learned potential PET-MAD, first guess at the structure, which DFT may not use (12 atoms): 12 s on 4 vCPUs (AMD EPYC).", "r²SCAN+rVV10 single point, 2 runs (12 atoms): 15 s (18 k-points) and 23 s (24 k-points, spin-polarised) on 4 vCPUs (Intel Xeon).", "r²SCAN+rVV10 single point (12 atoms, 100 k-points): 10 s on 16 vCPUs (Intel Xeon).", "r²SCAN+rVV10 relaxation (12 atoms, 24 k-points, 8 steps): 28 s on 16 vCPUs (Intel Xeon).", "r²SCAN+rVV10 single point with band energies, 2 runs (12 atoms, 24 k-points): 10 s (bands at 44 k-points) and 22 s (bands at 70 k-points) on 16 vCPUs.", "r²SCAN+rVV10 single point with band energies, 2 runs (12 atoms, 24 k-points): 21 s (bands at 9 k-points) and 26 s (bands at 15 k-points) on 4 vCPUs (Intel Xeon).", "r²SCAN+rVV10+SOC single point with band energies (12 atoms, 18 k-points, bands at 13 k-points): 19 s on 16 vCPUs (Intel Xeon).", "Together these used 30 vCPU-minutes."]}}